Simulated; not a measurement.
{"formula": "NaAg2SbCl6", "space_group": "R3", "property": "Bader charges", "method": {"name": "r²SCAN+rVV10, with Bader's analysis of the density", "program": "our DFT code", "known_error": "In our tests on over 100 crystals, our DFT code's and VASP's mean charges of an element differed by 0.01 e in the median, and by about 0.3 e at most, in perchlorates, where our DFT code's match a calculation with all the electrons."}, "notes": ["A Bader charge is not an oxidation state: in a salt it's usually smaller, and in an alloy it also counts how the atoms share the space.", "Our own script averages the atoms' charges, and gives any maximum of the density on a bond between two like atoms of a non-metal or metalloid to those atoms.", "The values leave out spin–orbit coupling.", "The remaining notes are on the crystal's structure and ground state.", "r²SCAN+rVV10 puts Cu's and Ag's filled d levels too high, so such a compound's gap is typically 1 to 2 eV too narrow, and can close.", "With spin–orbit coupling a gap in r²SCAN+rVV10 is usually too narrow, so it needn't be nearer the real one than the gap without."], "structure": {"cell": {"a": 6.924, "c": 18.053}, "sites": [["Na", "3a", 0, 0, 0], ["Ag", "3a", 0, 0, 0.2024], ["Ag", "3a", 0, 0, 0.7178], ["Sb", "3a", 0, 0, 0.5088], ["Cl", "9b", 0.0109, 0.6953, 0.0993], ["Cl", "9b", 0.0376, 0.3667, 0.265]], "relaxed_in": "r²SCAN+rVV10", "starting_structure": "a calculated one from the Alexandria database"}, "values": {"mean_charges_e": {"Na": 0.89, "Ag": 0.62, "Sb": 1.71, "Cl": -0.64}, "mean_basin_volumes_Å3": {"Na": 9.2, "Ag": 20.4, "Sb": 18.9, "Cl": 30.0}}, "ground_state": {"method": "r²SCAN+rVV10", "program": "our DFT code", "energy_above_hull_meV_per_atom": 37, "magnetic_order": "none"}, "run_times": {"this_property": ["Our DFT code, r²SCAN+rVV10 single point with Bader charges (10 atoms, 196 k-points): 50 s on 4 vCPUs (Intel Xeon)."]}}